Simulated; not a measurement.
{"formula": "YP5O14", "space_group": "C2/c", "property": "point defect", "of": {"defect": "interstitial Y"}, "method": {"name": "r²SCAN supercell at one k-point, searched from several starting structures in PBEsol, corrected for its size, and set against HSE06's band edges", "program": "VASP 6.6.1, with our DFT code for the band edges and the permittivity, and pydefect 0.10.1 for the correction"}, "notes": ["Charges from +3 to −3 were calculated, in a supercell of 80 atoms whose images lie 9.1 Å apart. There, at one mean-value k-point, away from Γ, VASP relaxed 15 defect structures with PBEsol, and then, with r²SCAN, the best at each charge that the defect held. A relaxation stops, often at its first step in the second functional, once it is predicted to gain under 4 meV more in the first or 8 meV in the second, and that gain is counted. One that runs out of steps may have up to 50 meV left. The size correction (after Kumagai and Oba) uses a static permittivity of 5.6 to 6.1 by axis.", "Each charge's spin was chosen at a k-point that splits degenerate levels, and in PBEsol unless another came close there, so a higher one may be the true one. Only its likeliest places were calculated, so a lower one may have been missed. Only the nearest neighbours are listed, so longer bonds may be left out.", "The remaining notes are on the crystal's structure and ground state.", "The gap in r²SCAN is typically 20 to 30% too narrow, by our tests."], "caution": "Some of these results are doubtful; see the notes after them.", "structure": {"cell": {"a": 12.919, "b": 12.791, "c": 12.467, "beta": 91.43}, "sites": [["Y", "4e", 0, 0.0201, 0.25], ["Y", "4e", 0, 0.4684, 0.25], ["P", "8f", 0.0239, 0.3486, 0.5336], ["P", "8f", 0.146, 0.034, 0.9996], ["P", "8f", 0.1488, 0.1683, 0.6029], ["P", "8f", 0.1779, 0.2483, 0.2605], ["P", "8f", 0.1823, 0.3632, 0.8906], ["O", "8f", 0.0239, 0.3983, 0.4273], ["O", "8f", 0.0602, 0.4028, 0.6327], ["O", "8f", 0.0769, 0.0655, 0.087], ["O", "8f", 0.0855, 0.2393, 0.5223], ["O", "8f", 0.0899, 0.1287, 0.693], ["O", "8f", 0.0918, 0.3019, 0.9437], ["O", "8f", 0.113, 0.038, 0.8863], ["O", "8f", 0.1161, 0.1549, 0.2844], ["O", "8f", 0.1291, 0.3491, 0.2322], ["O", "8f", 0.1527, 0.4516, 0.8219], ["O", "8f", 0.1935, 0.0822, 0.5273], ["O", "8f", 0.2419, 0.2731, 0.8348], ["O", "8f", 0.2441, 0.2375, 0.636], ["O", "8f", 0.2496, 0.3966, 0.9916]], "relaxed_in": "r²SCAN", "starting_structure": "a calculated one from the Materials Project"}, "values": {"stable_charges": null, "transition_levels": null, "formation_energy_with_fermi_level_at_valence_band_top_eV": null, "formation_energy_with_fermi_level_in_mid_gap_eV": null}, "ground_state": {"method": "r²SCAN", "program": "our DFT code", "energy_above_hull_meV_per_atom": 0, "magnetic_order": "none"}, "notes_on_the_results": {"notes": ["The band edges are HSE06's, by our DFT code, 7.5 eV apart. Aligned by the mean electrostatic potential, HSE06's valence-band top lies 0.85 eV below r²SCAN's, and its conduction-band bottom 0.41 eV above r²SCAN's, whose gap is 6.24 eV with the supercell's settings. Unless it is said below, a deep level stays put while those edges move, so its depth changes by that edge's shift.", "The defect's levels aren't settled, since at a charge of +2, −2 and −3 the whole cell rearranged. Started from the same rearrangement, the perfect supercell gains nothing that matters in PBEsol, so the rearrangement is the defect's own, and reaches too far for this cell.", "The study goes on without counting those runs of the defect, so none of the numbers below is settled. That leaves no calculated state at a charge of −2 and −3, though one there may be stable. It may lie far lower, so any formation energy below may be far too high, and any charge beyond those that were calculated is a guess. As the Fermi level rises through the gap, the defect's charge goes from +3 to +1, then 0, then −1. (+3/+1) lies 3.11 eV above the valence-band top and 4.38 eV below the conduction-band bottom. It takes more than one electron at once (negative U), and there the charge +2 lies 1.82 eV higher. (+1/0) lies 4.74 eV above the valence-band top and 2.76 eV below the conduction-band bottom. (0/−1) lies 4.74 eV above the valence-band top and 2.75 eV below the conduction-band bottom.", "At a charge of +3, it has 7 O at 2.24 to 2.60 Å, and 2 O atoms have moved 0.7 Å towards it. At a charge of +1, it has 7 O at 2.16 to 2.57 Å, and one P atom has moved 1.1 Å away from it. At a charge of 0, with one unpaired electron and 61% of the atoms' spin on one P and one O, it has 6 O at 2.14 to 2.44 Å, and one P atom has moved 1.4 Å away from it. At a charge of −1, it has 7 O at 2.17 to 2.63 Å, and 2 O atoms have moved 1.1 to 1.4 Å off their sites.", "Formation energy, not settled: 4.46 eV with the Fermi level in mid-gap (−5.51 eV at the valence-band top and 2.70 eV at the conduction-band bottom), under the conditions of growth that favour the defect most, with a chemical potential, counted from the element at 0 K, of −8.08 eV for Y, in equilibrium with elemental P and solid YP₃O₉ from the Materials Project. Under the conditions that favour it least, it costs 4.01 eV more. Where the energy is below zero, the defect would form until it had moved the Fermi level.", "At a charge of 0 the defect can capture a hole from the valence-band top, which frees 4.74 eV. Its luminescence isn't settled, since its levels aren't, so these numbers are only for information. The atoms then move, by 4.7 amu^½ Å in mass-weighted distance, and give 2.00 eV to phonons, so the emission peaks at 2.74 eV. Of that relaxation, 0.40 eV is the correction for the cell's size, mostly for the ions' polarisation beyond it. The motion and its forces are only those within the cell. By the forces that set off that motion, the phonons' mean energy is 65 meV, and so the Huang–Rhys factor is 31. That makes the band 0.85 eV wide at half its height in the cold, and 0.92 eV at 300 K. The two states' parabolas cross 0.94 eV up, which is the classical barrier to capture without light. Any error in HSE06's gap passes into these energies.", "At a charge of +2, −1 and −3 at least one starting structure didn't settle, or rearranged the whole cell, and is left out.", "These further numbers aren't settled. States at a charge of +2, −2 and −3 aren't counted, since the whole cell rearranged. If they are counted, then by r²SCAN's own states, at +3, +2, +1, 0, −1, −2 and −3, (−1/−2) lies 2.42 eV below the conduction-band bottom, the uncounted state at a charge of +2 misses being stable by 0.38 eV and the uncounted state at a charge of −3 misses being stable by 0.48 eV."], "on_the_method": {"known_error": "This sort of defect wasn't checked systematically, but donors' levels deeper than 0.1 eV were 0.4 eV from measured ones on average, and anion vacancies' 0.6 eV; formation energies were 0.5 eV off for Schottky and Frenkel pairs, nearly all in halides, and a like calculation of neutral oxygen vacancies was 0.8 eV off."}}, "run_times": {"this_property": ["Our DFT code, r²SCAN single point (80 atoms, 12 k-points): 15 s on 16 vCPUs (AMD EPYC).", "Our DFT code, HSE06 single point with band energies (80 atoms, 9 k-points, bands at 1 k-point): 5.8 min on 32 vCPUs (AMD EPYC).", "Our DFT code, r²SCAN single point with band energies (80 atoms, 30 k-points, bands at 4 k-points): 22 s on 16 vCPUs (AMD EPYC).", "Our DFT code, r²SCAN DFPT Γ-point phonons, permittivity and Born charges with their ground state (80 atoms, 12 k-points, further k-points of its own for the field's response): 7.9 min on 16 vCPUs (AMD EPYC).", "pydefect, finite-size charge corrections, 23 runs: 2 to 3 s each on 4 vCPUs, summing to 51 s.", "Its runs, timed or not, include those on the perfect crystal, and any on an element, but not those behind its hull of competing phases."]}}